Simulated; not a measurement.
{"formula": "AlN", "crystal": "AlN", "space_group": "P6_3mc", "property": "how much a point defect lowers the lattice thermal conductivity", "of": {"defect": "Mo between the atoms", "charge": 0, "unpaired_electrons": 0, "masses_amu": {"Mo": 96.0}, "1e20_per_cm3_as_percent_of_the_atoms": 0.1}, "series": ["Defects between the atoms in AlN, at a charge of 0, as scatterers of heat", "Mo between the atoms in AlN, at each charge, as a scatterer of heat", "Mo between the atoms in different crystals, at a charge of 0, as a scatterer of heat"], "method": {"programs": "VASP 6.6.1 for the forces, phono3py 4.13 for three-phonon scattering and the Boltzmann equation, FourPhonon 1.3 for four-phonon scattering, and our own scripts for the sum over the three lowest branches, isotope scattering (by Tamura's formula), relaxations, force constants and T-matrix", "steps": ["The defect's spin and starting structure were taken from a separate search of ours in VASP, among several structures.", "It was relaxed in r²SCAN in supercells of 72 and 192 sites, and from r²SCAN's structure in HSE06 and in PBEsol in 72, each at that method's own lattice constants. Since one k-point can distort a defect in the small supercell, r²SCAN relaxed it there with 3 symmetric ones, and the force that one alone then leaves was taken out of the other two methods' relaxations. Its distances and stretching constants are given for the large supercell in r²SCAN, and for the small one in the other two.", "In each of those, force constants were calculated for the guest and its first neighbours, and for any far-moved or spin-bearing atoms and their neighbours, by moves of ±0.02 Å, with symmetry used for equivalent atoms. HSE06 and PBEsol take the change from the small supercell to the large one from r²SCAN. Further out, to about 9 Å, the change in the force constants comes from the defect's strain and the pure crystal's third-order constants.", "Each phonon's rate of scattering is the T-matrix's, which holds to all orders for one defect in an endless crystal (after Mingo and others, 2010). It's averaged over the defect's orientations, multiplied by the concentration, and added to the phonon's other rates. A rate that is given for a frequency is a weighted mean over the phonons within about 12% of it, each scaled to it as the fourth power (or within about 20% and as the square, for the pure crystal's). So near a sharp resonance it can be far from the rate at that very frequency. Mass and bonds interfere, so their separate parts don't add up to the whole. A resonance here is a frequency at which one scattering channel's phase shift rises through an odd multiple of π/2, where that channel scatters as strongly as it can. It may be sharp or very broad, and is counted only if the shift goes on by at least 0.1π before it falls back. The shifts are found with the crystal's spectrum smoothed over about 0.2% of its highest frequency, so a resonance that needs a sharper feature of that spectrum, such as a flat band's edge, isn't counted. In 200 tests on coarser grids of frequencies and wavevectors, 96% gave the same result within 3%. In the others the lowest resonance moved by up to 60%, or was found on only one grid.", "The pure crystal was relaxed in each method, at 0 K and with no thermal expansion. HSE06's was relaxed in r²SCAN with the hybrid's change in the forces and stress added, as found in a supercell of 72 atoms.", "Its harmonic force constants come from moving each atom by ±0.02 Å, in r²SCAN in a supercell of 192 atoms. HSE06's and PBEsol's are those, plus the method's own difference from r²SCAN in 72 atoms. Each supercell has one k-point, away from Γ, and a cutoff of 420 eV. The dipoles' long-range part has VASP's Born charges in PBEsol, and the electronic permittivity in r²SCAN from our DFT code. It's multiplied by 1.01 in HSE06 and 0.92 in PBEsol, as fitted to their distant force constants.", "Its third- and fourth-order constants were fitted to the forces in small, randomly shaken supercells, in r²SCAN and in PBEsol. HSE06 has no fit of its own. It takes r²SCAN's, with the third order multiplied by 0.99, the ratio of the two methods' cubic forces in one shaken supercell.", "The conductivity is the lattice's alone, with three-phonon, four-phonon and natural isotope scattering, and is a mean over directions unless one is named. Relaxation times were summed over a mesh of 10,625 wavevectors, except in the three lowest branches, which our own script summed over 6,000 distinct ones that crowd towards Γ. There the three- and four-phonon rates are interpolated, with the three-phonon ones near Γ calculated on meshes two and four times as fine. For longer waves than were calculated, both are taken to fall as the square of the frequency. What the full solution of the Boltzmann equation adds to the relaxation times' result was taken from a mesh of 2,025 wavevectors, and the tunnelling between branches was added."], "known_error": "This method missed our pass mark against measurements at 300 K. For 11 impurities that give few free carriers, r²SCAN's added thermal resistivity is typically off by a factor of 1.6, either way, where the mark was 1.5. The worst three are off by 2.5 to 3, and the conductivity itself typically by 22%. Of 21 pairs of their samples that differ clearly, 15 are in the right order. A twelfth impurity gave no result. No interstitial is in that check. The change in the force constants is cut off beyond the nearest atoms, in every method alike. Against r²SCAN's own forces for a frozen sound wave, on ten dopants, that put the bonds' part of the scattering off by about 10% in the middle of the acoustic band, and by a typical factor of 1.5 (2.7 at worst) at the lowest frequencies tested, either way. Against published calculations of 12 defects, r²SCAN's added resistivity is within 40% for nine. For three shallow dopants it's about two to four times smaller than theirs, which we haven't explained."}, "results": {"r²SCAN": {"mean_conductivity_at_300_K_W_per_m_K": {"pure": 339, "1e17 per cm³": 338, "1e18 per cm³": 329, "1e19 per cm³": 266, "1e20 per cm³": 117, "1e21 per cm³": 32.7}, "defects_per_cm3_that_lower_it_by": {"a tenth": 3.8e+18, "half": 4.4e+19}, "with_1e20_defects_per_cm3": {"fall_at_300_K_percent": 66, "added_thermal_resistivity_at_300_K_m_K_per_kW": 5.6, "conductivity_at_300_K_with_part_of_the_scattering_W_per_m_K": {"the change of the bonds alone, as if the guest had no mass": 189}, "other_conductivities_W_per_m_K": {"across c, at 300 K": {"pure": 347, "with_defects": 116}, "along c, at 300 K": {"pure": 324, "with_defects": 118}, "at 200 K": {"pure": 724, "with_defects": 157}, "at 400 K": {"pure": 219, "with_defects": 95.4}, "at 600 K": {"pure": 129, "with_defects": 71.4}, "with boundaries that limit free paths to 20 nm, at 300 K": {"pure": 36.8, "with_defects": 24.1}, "with boundaries that limit free paths to 100 nm, at 300 K": {"pure": 103, "with_defects": 45.2}, "with boundaries that limit free paths to 1000 nm, at 300 K": {"pure": 227, "with_defects": 73.4}}, "below_which_half_of_the_heat_is_carried_by_relaxation_times_at_300_K": {"frequency_THz": {"pure": 5.4}, "free_path_nm": {"pure": 280}}, "mean_scattering_rates_of_phonons_at_300_K_per_ns": {"2 THz": {"by_the_defects": 1.8, "by_their_bonds_alone": 0.22, "in_the_pure_crystal": 3.2}, "3 THz": {"by_the_defects": 11, "by_their_bonds_alone": 1.1, "in_the_pure_crystal": 7.0}, "4 THz": {"by_the_defects": 40, "by_their_bonds_alone": 3.9, "in_the_pure_crystal": 13}, "6 THz": {"by_the_defects": 160, "by_their_bonds_alone": 56, "in_the_pure_crystal": 32}, "8 THz": {"by_the_defects": 170, "by_their_bonds_alone": 150, "in_the_pure_crystal": 63}, "12 THz": {"by_the_defects": 220, "by_their_bonds_alone": 230, "in_the_pure_crystal": 150}}}, "lowest_resonance": {"frequency_THz": 6.7}, "the_guest's_neighbours": [{"to": "3 N", "distance_Å": 2.21, "stretching_constant_eV_per_Å2": 12.7}, {"to": "3 Al", "distance_Å": 2.26, "stretching_constant_eV_per_Å2": 15.1}, {"to": "3 N", "distance_Å": 2.32, "stretching_constant_eV_per_Å2": 6.1}, {"to": "3 Al", "distance_Å": 2.43, "stretching_constant_eV_per_Å2": 7.6}], "principal_stiffnesses_against_moving_that_atom_alone_eV_per_Å2": {"Mo": [29.0, 51.8, 51.8]}}, "HSE06": {"mean_conductivity_at_300_K_W_per_m_K": {"pure": 334, "1e17 per cm³": 333, "1e18 per cm³": 325, "1e19 per cm³": 264, "1e20 per cm³": 117, "1e21 per cm³": 32.6}, "defects_per_cm3_that_lower_it_by": {"a tenth": 3.9e+18, "half": 4.6e+19}, "with_1e20_defects_per_cm3": {"fall_at_300_K_percent": 65, "added_thermal_resistivity_at_300_K_m_K_per_kW": 5.6, "conductivity_at_300_K_with_part_of_the_scattering_W_per_m_K": {"the change of the bonds alone, as if the guest had no mass": 188}, "other_conductivities_W_per_m_K": {"across c, at 300 K": {"pure": 342, "with_defects": 116}, "along c, at 300 K": {"pure": 320, "with_defects": 119}, "at 200 K": {"pure": 712, "with_defects": 156}, "at 400 K": {"pure": 216, "with_defects": 95.6}, "at 600 K": {"pure": 127, "with_defects": 71.4}, "with boundaries that limit free paths to 20 nm, at 300 K": {"pure": 36.8, "with_defects": 24.3}, "with boundaries that limit free paths to 100 nm, at 300 K": {"pure": 102, "with_defects": 45.6}, "with boundaries that limit free paths to 1000 nm, at 300 K": {"pure": 224, "with_defects": 73.8}}, "below_which_half_of_the_heat_is_carried_by_relaxation_times_at_300_K": {"frequency_THz": {"pure": 5.3}, "free_path_nm": {"pure": 280}}, "mean_scattering_rates_of_phonons_at_300_K_per_ns": {"2 THz": {"by_the_defects": 1.9, "by_their_bonds_alone": 0.23, "in_the_pure_crystal": 3.3}, "3 THz": {"by_the_defects": 11, "by_their_bonds_alone": 1.2, "in_the_pure_crystal": 7.1}, "4 THz": {"by_the_defects": 41, "by_their_bonds_alone": 4.1, "in_the_pure_crystal": 14}, "6 THz": {"by_the_defects": 160, "by_their_bonds_alone": 58, "in_the_pure_crystal": 32}, "8 THz": {"by_the_defects": 170, "by_their_bonds_alone": 150, "in_the_pure_crystal": 65}, "12 THz": {"by_the_defects": 220, "by_their_bonds_alone": 220, "in_the_pure_crystal": 150}}}, "lowest_resonance": {"frequency_THz": 6.8}, "the_guest's_neighbours": [{"to": "3 N", "distance_Å": 2.19, "stretching_constant_eV_per_Å2": 13.7}, {"to": "3 Al", "distance_Å": 2.25, "stretching_constant_eV_per_Å2": 15.7}, {"to": "3 N", "distance_Å": 2.32, "stretching_constant_eV_per_Å2": 6.4}, {"to": "3 Al", "distance_Å": 2.43, "stretching_constant_eV_per_Å2": 7.0}], "principal_stiffnesses_against_moving_that_atom_alone_eV_per_Å2": {"Mo": [29.4, 51.8, 51.8]}}, "PBEsol": {"mean_conductivity_at_300_K_W_per_m_K": {"pure": 308, "1e17 per cm³": 307, "1e18 per cm³": 300, "1e19 per cm³": 244, "1e20 per cm³": 107, "1e21 per cm³": 29.8}, "defects_per_cm3_that_lower_it_by": {"a tenth": 4e+18, "half": 4.6e+19}, "with_1e20_defects_per_cm3": {"fall_at_300_K_percent": 65, "added_thermal_resistivity_at_300_K_m_K_per_kW": 6.1, "conductivity_at_300_K_with_part_of_the_scattering_W_per_m_K": {"the change of the bonds alone, as if the guest had no mass": 170}, "other_conductivities_W_per_m_K": {"across c, at 300 K": {"pure": 314, "with_defects": 106}, "along c, at 300 K": {"pure": 297, "with_defects": 110}, "at 200 K": {"pure": 644, "with_defects": 141}, "at 400 K": {"pure": 201, "with_defects": 88.5}, "at 600 K": {"pure": 118, "with_defects": 66.5}, "with boundaries that limit free paths to 20 nm, at 300 K": {"pure": 35.5, "with_defects": 23.6}, "with boundaries that limit free paths to 100 nm, at 300 K": {"pure": 97.6, "with_defects": 44.1}, "with boundaries that limit free paths to 1000 nm, at 300 K": {"pure": 211, "with_defects": 70.5}}, "below_which_half_of_the_heat_is_carried_by_relaxation_times_at_300_K": {"frequency_THz": {"pure": 5.2}, "free_path_nm": {"pure": 260}}, "mean_scattering_rates_of_phonons_at_300_K_per_ns": {"2 THz": {"by_the_defects": 2.2, "by_their_bonds_alone": 0.3, "in_the_pure_crystal": 3.7}, "3 THz": {"by_the_defects": 13, "by_their_bonds_alone": 1.5, "in_the_pure_crystal": 7.8}, "4 THz": {"by_the_defects": 47, "by_their_bonds_alone": 5.1, "in_the_pure_crystal": 15}, "6 THz": {"by_the_defects": 180, "by_their_bonds_alone": 100, "in_the_pure_crystal": 36}, "8 THz": {"by_the_defects": 180, "by_their_bonds_alone": 160, "in_the_pure_crystal": 70}, "12 THz": {"by_the_defects": 210, "by_their_bonds_alone": 230, "in_the_pure_crystal": 180}}}, "lowest_resonance": {"frequency_THz": 6.4}, "the_guest's_neighbours": [{"to": "3 N", "distance_Å": 2.19, "stretching_constant_eV_per_Å2": 12.5}, {"to": "3 Al", "distance_Å": 2.26, "stretching_constant_eV_per_Å2": 15.1}, {"to": "3 N", "distance_Å": 2.31, "stretching_constant_eV_per_Å2": 5.6}, {"to": "3 Al", "distance_Å": 2.44, "stretching_constant_eV_per_Å2": 7.2}], "principal_stiffnesses_against_moving_that_atom_alone_eV_per_Å2": {"Mo": [28.2, 49.1, 49.1]}}}, "agreement": "At 300 K, 1e20 of these defects per cm³ lower the mean conductivity by 66% in r²SCAN, 65% in HSE06 and 65% in PBEsol. So the methods agree closely on the added resistivity, whose largest value is 1.09 times the smallest. The lowest resonance is at 6.7 THz in r²SCAN, 6.8 THz in HSE06 and 6.4 THz in PBEsol.", "structure": {"host": {"cell_in_Å": {"r²SCAN": {"a": 3.105, "c": 4.976}, "HSE06": {"a": 3.104, "c": 4.975}, "PBEsol": {"a": 3.113, "c": 4.982}}, "sites_in_r²SCAN": [["Al", "2b", 0.3333, 0.6667, 0.0017], ["N", "2b", 0.3333, 0.6667, 0.3833]], "starting_structure": "a measured one from the Crystallography Open Database"}, "the_guest's_place_in_r²SCAN_as_fractions_of_the_cell": [0.0, 0.0, 0.178], "nearby_atoms_in_r²SCAN_in_Å_from_the_guest_with_x_along_a_and_y_in_the_plane_of_a_and_b": [["Mo", 0.0, 0.0, 0.0], ["N", 0.0, 1.98, 0.98], ["N", 1.71, -0.99, 0.98], ["N", -1.71, -0.99, 0.98], ["Al", 0.0, 2.05, -0.97], ["Al", 1.77, -1.02, -0.97], ["Al", -1.77, -1.02, -0.97], ["N", 1.57, 0.91, -1.45], ["N", -1.57, 0.91, -1.45], ["N", 0.0, -1.82, -1.45], ["Al", 1.55, 0.89, 1.64], ["Al", -1.54, 0.89, 1.64], ["Al", 0.0, -1.78, 1.64]]}, "notes": {"on all the methods": ["These values are for this defect alone, spread at random, with no clusters or precipitates. The higher concentrations may be far more than the crystal can dissolve.", "Spin–orbit coupling is left out.", "In r²SCAN, the added resistivity at 1e20 per cm³ changes by 2% without the finest mesh of wavevectors, by relaxation times.", "In the small supercell, one k-point leaves a force of up to 0.13 eV/Å in r²SCAN on the structure that was relaxed with several. So the defect feels its periodic images strongly there, and the other methods' differences from r²SCAN are less sure.", "The pure crystal's own force constants and scattering rates were calculated once beforehand, in 203 core-hours, which the runs below leave out."]}, "run_times": ["r²SCAN relaxation in VASP, 2 runs (73 to 193 atoms): 558 to 984 s each on 32 vCPUs (AMD EPYC).", "r²SCAN relaxation in VASP (73 atoms): 68 s on 16 vCPUs (AMD EPYC).", "r²SCAN force constants in VASP (73 atoms): 994 s on 16 vCPUs (AMD EPYC).", "the change in the force constants, and the supercell's stability, 4 runs: 2 to 3 s each on 4 vCPUs (AMD EPYC, Intel Xeon).", "r²SCAN force constants in VASP, 3 runs (193 atoms): 881 to 1,628 s each on 32 vCPUs (AMD EPYC, Intel Xeon).", "the T-matrix, and the Boltzmann equation in phono3py, 3 runs: 230 to 263 s each on 16 vCPUs (AMD EPYC).", "the scattering's phase shifts, for any resonances, 3 runs: 79 to 87 s each on 16 vCPUs (AMD EPYC).", "HSE06 relaxation in VASP (73 atoms): 433 s on 16 vCPUs (AMD EPYC).", "HSE06 force constants in VASP (73 atoms): 2,345 s on 16 vCPUs (AMD EPYC).", "PBEsol relaxation in VASP (73 atoms): 75 s on 16 vCPUs (Intel Xeon).", "PBEsol force constants in VASP (73 atoms): 443 s on 16 vCPUs (AMD EPYC)."]}